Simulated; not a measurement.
{"formula": "BaCeCuSeS2", "space_group": "Cmcm", "property": "magnetic ground state among collinear orders", "method": {"name": "r²SCAN+rVV10", "program": "dft", "known_error": "On compounds of Ce, Yb and the actinides in our tests, it told rightly whether a magnet has a net moment or is an antiferromagnet in 29 of 41, and gave moments to 30 of 43 that have no magnetic order. Its competing phases and elements may have used any of our builds. Put on one zero, their energies agreed within 0.13 meV per atom in nine of ten, but about one magnetic run in fifty ended in another state."}, "notes": ["The moments are spins alone, and a site's is that within a sphere whose radius is about 0.4 of its atom's shortest bond.", "r²SCAN leaves the 4f electron of trivalent Ce at the Fermi level, which can make an insulator a metal. A partly filled 4f shell has several states in r²SCAN, and a calculation can end in one that is up to 0.1 eV per atom above the lowest.", "Beside the open 4f shell of trivalent Ce, Eu or Yb, the gap in r²SCAN+rVV10 usually opens at the 4f levels, and was 4 to 8 times too narrow in our tests on five oxides.", "The moment on Ce is the spin alone, without the orbital moment, which opposes the spin and is usually larger."], "caution": "Some of these results are doubtful; see the notes after them.", "structure": {"cell": {"a": 4.149, "b": 13.63, "c": 10.921}, "sites": [["Ba", "4c", 0, 0.2446, 0.25], ["Ce", "4a", 0, 0, 0], ["Cu", "4c", 0, 0.5323, 0.25], ["Se", "4c", 0, 0.9259, 0.25], ["S", "8f", 0, 0.3691, 0.5765]], "relaxed_in": "r²SCAN+rVV10", "starting_structure": "a calculated one from the Open Quantum Materials Database"}, "values": {"magnetic_order": "antiferromagnetic", "kind_of_order_is_decided_in_this_method": false, "net_moment_μB_per_formula_unit": 0.0, "site_moments_μB": {"Ce": [1.0, -1.0]}, "list_of_orders": [{"order": "the ground state's order (spins opposed in all of the Ce–Ce pairs at 4.11 Å, all at 5.45 Å and half at 7.17 Å)", "energy_meV_per_magnetic_atom": -1.7}, {"order": "spins opposed in all of the Ce–Ce pairs at 4.11 Å, half at 5.45 Å and half at 7.17 Å", "energy_meV_per_magnetic_atom": -1.3}, {"order": "spins opposed in half of the Ce–Ce pairs at 4.11 Å, half at 5.45 Å and 3/4 at 7.17 Å", "energy_meV_per_magnetic_atom": -1.1}, {"order": "spins opposed in all of the Ce–Ce pairs at 4.11 Å, none at 5.45 Å and half at 7.17 Å", "energy_meV_per_magnetic_atom": -1.1}, {"order": "parallel spins", "energy_meV_per_magnetic_atom": 0}]}, "ground_state": {"method": "r²SCAN+rVV10", "program": "dft", "energy_above_hull_meV_per_atom": 16}, "notes_on_the_results": {"notes": ["By their coarse meshes of k-points, the list's energies can be several meV off.", "The magnetic order is undecided, since the states that were compared may fill their orbitals differently. The values are for the one that ends lowest. Spins are opposed in all of the Ce–Ce pairs at 4.15 Å and in all at 5.46 Å. The spins form alternating (112) layers, 3.2 Å apart.", "This is the lowest state found from 11 collinear starts. The list's distances and energies, per Ce, are from rougher runs with fewer k-points, on the structure relaxed from parallel spins. With the two compared states relaxed and with the full k-points, this state lies 174 meV per Ce below parallel spins. The list leaves out further states, from −0.8 up.", "In our runs on such 4f spins, the parallel order and the best opposed one mostly lie within a few meV, so a difference this large probably comes from another filling of the 4f orbitals. So the order is in doubt."]}}